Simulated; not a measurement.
{"formula": "BiCrTeO6", "space_group": "P-31c", "property": "altermagnetism and spin splitting", "method": {"name": "r²SCAN+U (U = 1 eV on Cr)", "program": "dft", "known_error": "Its classing of a given order agreed with a second analysis for all 137 antiferromagnets in our tests, so it is as sure as the calculated order and structure."}, "notes": ["These values belong to the calculated collinear order, which may well not be the real one, and another order would have others.", "The values leave out spin–orbit coupling.", "The remaining notes are on the crystal's structure and ground state.", "In our tests on oxides, the gap in r²SCAN with a U missed measured ones by 0.5 eV on average, and was about as often too wide as too narrow.", "With spin–orbit coupling a gap in r²SCAN+U is usually too narrow, so it needn't be nearer the real one than the gap without.", "r²SCAN+U can choose the wrong magnetic order, or give one to a crystal that really has none."], "caution": "The crystal's structure or ground state is in some doubt; see the notes after the results.", "structure": {"cell": {"a": 5.179, "c": 9.972}, "sites": [["Bi", "2b", 0, 0, 0], ["Cr", "2c", "1/3", "2/3", 0.25], ["Te", "2d", "2/3", "1/3", 0.25], ["O", "12i", 0.008, 0.3732, 0.6426]], "relaxed_in": "r²SCAN+U (U = 1 eV on Cr)", "starting_structure": "a calculated one from the Materials Project"}, "values": {"is_altermagnet": false, "largest_spin_moment_within_a_sphere_μB": 2.42}, "ground_state": {"method": "r²SCAN+U", "program": "dft", "energy_above_hull_meV_per_atom": 0, "magnetic_order": "antiferromagnetic"}, "notes_on_the_results": {"notes": ["In the calculated order, spins are opposed in 2/3 of the Cr–Cr pairs at 5.18 Å and in 1/3 at 5.81 Å. The real crystal's pattern can be another.", "It isn't an altermagnet, since a translation takes one spin's atoms to the other's, which makes the two spins' bands the same at every k-point. None of the orders that were searched is one.", "The remaining notes are on the crystal's structure and ground state.", "The ground state's band edges weren't searched for again with spin–orbit coupling, so its gap with that may be too wide."]}}